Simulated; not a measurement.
{"formula": "Tl4Y3BiS8", "space_group": "R-3m", "property": "electric field gradients and quadrupole couplings", "method": {"name": "r²SCAN+rVV10", "program": "dft", "known_error": "In our tests on 74 crystals, 83 quadrupole couplings of various elements lay typically 10% from the measured ones, and within 25% four times in five, though small ones can be far off."}, "notes": ["The gradients are for atoms at rest. Vzz is the tensor's principal value of largest size. A coupling is the size of eQVzz/h, for the isotope's tabulated quadrupole moment Q (Stone, IAEA, INDC(NDS)-0833, 2021, and for Bi arXiv:2503.19488). A site's number counts its element's sites in the structure's order. The gradients are calculated with harder PAW data than usual, which can change the gradients at elements other than Bi by about a tenth.", "Spin–orbit coupling is left out, which can move the gradients at and beside Tl and Bi. In our tests it moved some heavy elements' by next to nothing, and Bi's in Bi₂Se₃ by over half.", "The remaining notes are on the crystal's structure and ground state.", "Without spin–orbit coupling, the gap in r²SCAN+rVV10 of a compound of Pb, Bi or Po can be far wider than the real one, as it is in PbTe and Bi₂Te₃.", "With spin–orbit coupling a gap in r²SCAN+rVV10 is usually too narrow, so it needn't be nearer the real one than the gap without."], "values": {"sites": {"Tl1": {"Vzz_1e21_V_per_m2": -7.08, "asymmetry": 0.0}, "Tl2": {"Vzz_1e21_V_per_m2": -6.64, "asymmetry": 0.05}, "Y": {"Vzz_1e21_V_per_m2": 1.75, "asymmetry": 0.37}, "Bi": {"Vzz_1e21_V_per_m2": -3.99, "asymmetry": 0.0, "Vzz_axis": "along c", "isotope": "209Bi", "quadrupole_coupling_size_MHz": 40.8, "highest_NQR_line_MHz": 6.79}, "S1": {"Vzz_1e21_V_per_m2": 0.78, "asymmetry": 0.0, "isotope": "33S", "quadrupole_coupling_size_MHz": 1.3, "highest_NQR_line_MHz": 0.65}, "S2": {"Vzz_1e21_V_per_m2": 5.65, "asymmetry": 0.15, "isotope": "33S", "quadrupole_coupling_size_MHz": 9.47, "highest_NQR_line_MHz": 4.75}}}, "structure": {"cell": {"a": 8.046, "c": 22.292}, "sites": [["Tl", "3a", 0, 0, 0], ["Tl", "9e", 0.5, 0, 0], ["Y", "9d", 0.5, 0, 0.5], ["Bi", "3b", 0, 0, 0.5], ["S", "6c", 0, 0, 0.2332], ["S", "18h", 0.1632, 0.8368, 0.0989]], "relaxed_in": "r²SCAN+rVV10", "starting_structure": "a calculated one from the Alexandria database"}, "ground_state": {"method": "r²SCAN+rVV10", "program": "dft", "energy_above_hull_meV_per_atom": 0, "magnetic_order": "none"}, "notes_on_the_results": {"notes": ["By Löwdin's projections, Bi's p orbital along the axis of Vzz holds 0.71 electrons, and the two across it 0.70 each on average. These counts move charge from anions to cations, so they compare only between sites with like neighbours, and to about 0.03 electron. In our tests an imbalance of under 0.2 electron followed the gradient poorly."]}, "run_times": {"this_property": ["r²SCAN+rVV10 single point with electric field gradients (16 atoms, 100 k-points, 800 eV cutoff): 85 s on 4 vCPUs (Intel Xeon).", "r²SCAN+rVV10 single point (16 atoms, 100 k-points): 35 s on 4 vCPUs (Intel Xeon).", "Together these used 8.0 vCPU-minutes."]}}